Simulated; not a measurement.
{"series": "Capture at the levels of N_C in diamond", "what_changes": "the charge", "about": "These values are gathered from the members' own records, and the series may have further members that aren't given here. A pair of members is compared in the methods that have both. The methods disagree on it if two put it in opposite orders, each by more than any stated margin, and it's otherwise too close to tell if one is within that margin. Signs are counted likewise. A percentage is null where the mean size is within the margin. Agreement between methods doesn't show that they're right.", "quantities": [{"quantity": "the level above the valence band, in eV", "methods_and_checks": ["DFT, in supercells of 120 to 224 sites, with the screened hybrid HSE06, r²SCAN with 1/ε∞ of exact exchange (DD-r²SCAN), the middle-range hybrid HISS and plain r²SCAN. Each has its own band edges and its own curves, along the line between the two charges' minima. A small v is a vacancy. HSE06's levels passed their lab check, missing 55 measured ones, mostly in Si, Ge and GaN, by 0.13 eV on average (10% of the gap), while HISS's and r²SCAN's failed it. HSE06's differences within a host missed by 0.14 eV, nearly their own mean size, its only three in oxides were about 0.4 eV too shallow, and no gate oxide or silicon nitride was checked."], "members": [{"member": "(+1/0)", "note": "Its own record has further notes.", "HSE06": 3.44, "DD-r²SCAN": 3.43, "HISS": 3.75, "r²SCAN": 2.81}, {"member": "(0/-1)", "HSE06": 4.59, "DD-r²SCAN": 4.81, "HISS": 5.1, "r²SCAN": 4.04}], "agreement": {"margin": 0.03, "all methods": {"on_each_member's_sign": {"agree": 2, "disagree": 0}, "on_each_pair's_order": {"disagree": 0}}, "DD-r²SCAN against HSE06": {"on_each_member's_sign": {"agree": 2, "disagree": 0}, "on_each_pair's_order": {"disagree": 0}, "mean_difference": 0.105, "mean_absolute_difference_as_percent_of_the_mean_size": 2.9, "mean_absolute_difference_in_changes_between_members_as_percent_of_their_mean_size": 20.0}, "HISS against HSE06": {"on_each_member's_sign": {"agree": 2, "disagree": 0}, "on_each_pair's_order": {"disagree": 0}, "mean_difference": 0.41, "mean_absolute_difference_as_percent_of_the_mean_size": 10.2, "mean_absolute_difference_in_changes_between_members_as_percent_of_their_mean_size": 17.4}, "r²SCAN against HSE06": {"on_each_member's_sign": {"agree": 2, "disagree": 0}, "on_each_pair's_order": {"disagree": 0}, "mean_difference": -0.59, "mean_absolute_difference_as_percent_of_the_mean_size": 14.7, "mean_absolute_difference_in_changes_between_members_as_percent_of_their_mean_size": 7.0}}}, {"quantity": "the mean of the two charges' relaxation energies, in eV", "methods_and_checks": ["DFT, in supercells of 120 to 224 sites, with the screened hybrid HSE06, r²SCAN with 1/ε∞ of exact exchange (DD-r²SCAN), the middle-range hybrid HISS and plain r²SCAN. Each has its own band edges and its own curves, along the line between the two charges' minima. A small v is a vacancy. These missed their lab check: 20 in HSE06, mostly in GaN, were too large by 0.17 eV on average (53% of their mean), as an offset and not a factor, though changes within a host were good to 28%."], "members": [{"member": "(+1/0)", "note": "Its own record has further notes.", "HSE06": 1.33, "DD-r²SCAN": 1.39, "HISS": 1.63, "r²SCAN": 1.17}, {"member": "(0/-1)", "HSE06": 0.32, "DD-r²SCAN": 0.32, "HISS": 0.36, "r²SCAN": 0.26}], "agreement": {"margin": 0.03, "all methods": {"on_each_member's_sign": {"agree": 2, "disagree": 0}, "on_each_pair's_order": {"disagree": 0}}, "DD-r²SCAN against HSE06": {"on_each_member's_sign": {"agree": 2, "disagree": 0}, "on_each_pair's_order": {"disagree": 0}, "mean_difference": 0.03, "mean_absolute_difference_as_percent_of_the_mean_size": 3.6, "mean_absolute_difference_in_changes_between_members_as_percent_of_their_mean_size": 5.9}, "HISS against HSE06": {"on_each_member's_sign": {"agree": 2, "disagree": 0}, "on_each_pair's_order": {"disagree": 0}, "mean_difference": 0.17, "mean_absolute_difference_as_percent_of_the_mean_size": 20.6, "mean_absolute_difference_in_changes_between_members_as_percent_of_their_mean_size": 25.7}, "r²SCAN against HSE06": {"on_each_member's_sign": {"agree": 2, "disagree": 0}, "on_each_pair's_order": {"disagree": 0}, "mean_difference": -0.11, "mean_absolute_difference_as_percent_of_the_mean_size": 13.3, "mean_absolute_difference_in_changes_between_members_as_percent_of_their_mean_size": 9.9}}}, {"quantity": "the classical barrier to capturing an electron, in eV, where the level is in the gap and the curves give one under 2.5", "methods_and_checks": ["DFT, in supercells of 120 to 224 sites, with the screened hybrid HSE06, r²SCAN with 1/ε∞ of exact exchange (DD-r²SCAN), the middle-range hybrid HISS and plain r²SCAN. Each has its own band edges and its own curves, along the line between the two charges' minima. A small v is a vacancy. These missed their lab check: half of 16 in HSE06 were 0.12 to 2.3 eV where the measured activation energy is under 0.09, so a high one doesn't show that the real capture is slow."], "members": [{"member": "(+1/0)", "note": "Its own record has further notes. HSE06's is not found, as the level stops moving. HISS's and r²SCAN's rest on an extended curve.", "HISS": 0.0, "r²SCAN": 0.0}, {"member": "(0/-1)", "note": "DD-r²SCAN's and HISS's rest on an extended curve.", "r²SCAN": 0.0}]}]}